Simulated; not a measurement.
{"formula": "Fe6CN2", "space_group": "C2/m", "property": "magnetic moments under pressure", "method": {"name": "r²SCAN, from cells of slightly less and more volume with the shape and atoms relaxed, at 0 K", "program": "dft", "known_error": "In our tests of r²SCAN on three strongly magnetic metals, the net moment's fall with pressure was within 12% of the measured one in two of them, but three times too small in YFe₂, and in 29 crystals whose d ln m/d ln V was 1 or more, another meta-GGA found no magnetic order in half, and typically differed by a factor of two in the rest."}, "notes": ["The remaining notes are on the crystal's structure and ground state.", "r²SCAN can give a metal moments that are too large, or that the real one lacks, and can choose the wrong order."], "caution": "The crystal's structure or ground state is in some doubt; see the notes after the results.", "structure": {"cell": {"a": 4.749, "b": 8.697, "c": 4.351, "beta": 90.86}, "sites": [["Fe", "4i", 0.3477, 0, 0.7586], ["Fe", "8j", 0.1598, 0.1753, 0.2352], ["C", "2a", 0, 0, 0], ["N", "4h", 0, 0.3394, 0.5]], "relaxed_in": "r²SCAN", "starting_structure": "a calculated one, made by putting other elements into a structure from the Materials Project or the Crystallography Open Database and relaxing it with the learned potential PET-OMat"}, "values": {"log_moment_slope_with_log_volume": 1.2, "hydrostatic_bulk_modulus_GPa": 159}, "ground_state": {"method": "r²SCAN", "program": "dft", "energy_above_hull_meV_per_atom": 137, "magnetic_order": "ferrimagnetic"}, "notes_on_the_results": {"notes": ["With 2% less and more volume (steps of 0.02 in ln V), and the shape and atoms relaxed, in the same magnetic order, the pressure changes by +3.34 and −3.04 GPa, which is a bulk modulus of 159 GPa. Each 1% of volume changes a by 0.32%, b by 0.35% and c by 0.33%, and the angles too.", "The integral of the spin density's size, which is 1.90 μB per atom, changes by −2.45% when squeezed and by +2.37% when stretched, so d ln m/d ln V is 1.20. The net moment changes by −0.169 and +0.176 μB per formula unit.", "The remaining notes are on the crystal's structure and ground state.", "The crystal's relaxation began in space group P-31m with 9 atoms in the primitive cell, and didn't keep that symmetry.", "Against the structure on which the magnetic orders were first compared, the lowest one's relaxation strains the crystal by up to 2.9% and shifts atoms by up to 0.07 Å."]}, "run_times": {"this_property": ["r²SCAN relaxation in a fixed cell, 9 runs (9 atoms, 1,024 k-points, spin-polarised): from 28 s to 54 s (both of those: 3 steps) on 16 vCPUs (AMD EPYC), summing to 6.0 min."]}}